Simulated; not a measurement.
{"formula": "HfCrZn11", "space_group": "C2/m", "property": "plasma frequency and Fermi velocity", "method": {"name": "r²SCAN", "program": "The DFT code and BoltzTraP2 26.3.1", "known_error": "In our tests on 28 metals, its plasma frequencies missed the measured ones by 13% in the median and were mostly too high, most of all in the magnets Fe and FeSn, at 1.7 and 2.6 times the measured."}, "notes": ["BoltzTraP2 interpolated the bands from 6690 irreducible k-points. The sums over the Fermi surface are at 300 K, without spin–orbit coupling, averaged over magnetic domains. The plasma frequency is Drude's, unscreened. All electrons are taken to have one mean free path λ, which isn't calculated. Correlations that make electrons heavier are left out.", "These are the figures of the magnetic order that is given, and can change much with that order.", "The remaining notes are on the crystal's structure and ground state.", "r²SCAN puts the magnetic metals Cr, Fe and Co too low in energy beside many of their compounds, so one that has been made can seem unstable, most of all where that element is among its competing phases.", "r²SCAN can give a metal moments that are too large, or that the real one lacks, and can choose the wrong order."], "structure": {"cell": {"a": 5.138, "b": 12.171, "c": 6.596, "beta": 111.95}, "sites": [["Hf", "2a", 0, 0, 0], ["Cr", "2c", 0, 0, 0.5], ["Zn", "2d", 0, 0.5, 0.5], ["Zn", "4e", 0.25, 0.25, 0], ["Zn", "8j", 0.105, 0.3937, 0.2111], ["Zn", "8j", 0.1666, 0.1748, 0.3488]], "relaxed_in": "r²SCAN", "starting_structure": "a calculated one from the Alexandria database"}, "values": {"plasma_frequency_eV": 3.26, "rms_fermi_velocity_1e5_m_per_s": 4.9, "resistivity_times_mean_free_path_1e-16_ohm_m2": 25.1, "lowest_plasma_frequency_eV": 2.82, "highest_plasma_frequency_eV": 3.7, "resistivity_times_mean_free_path_along_best_axis_1e-16_ohm_m2": 20.4, "resistivity_times_mean_free_path_along_worst_axis_1e-16_ohm_m2": 32.0}, "ground_state": {"method": "r²SCAN", "program": "dft", "energy_above_hull_meV_per_atom": 62, "magnetic_order": "antiferromagnetic"}, "notes_on_the_results": {"notes": ["The plasma frequency is 3.70 eV at 19° from a, 3.19 at 19° from the normal to the ab plane and 2.82 along b, with a root mean square of 3.26. On their own k-mesh, these sums have 0.25 states per eV and atom at the Fermi level.", "The resistivity times λ is 20.4 × 10⁻¹⁶ Ω m² at 17° from [10−1], 25.4 at 2° from [101] and 32.0 along b, with a harmonic mean of 25.1."]}, "run_times": {"this_property": ["r²SCAN single point with band energies, 22 runs (26 atoms, 280 k-points, spin-polarised): from 1.9 min (bands at 338 k-points) to 10 min (bands at 669 k-points) on 16 vCPUs, summing to 2.1 h.", "BoltzTraP2, band interpolation and Boltzmann transport, 4 runs (26 atoms, 14 bands): from 5 s (123 irreducible k-points) to 46 s (2,466 irreducible k-points) on 4 vCPUs (AMD EPYC), summing to 69 s.", "BoltzTraP2, band interpolation and Boltzmann transport (26 atoms, 14 bands, 6,690 irreducible k-points): 1.7 min on 32 vCPUs (AMD EPYC).", "Together these used 35 vCPU-hours."]}}